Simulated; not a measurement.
{"material": "amorphous SiO₂/largely crystalline HfO₂ with an oxide layer of Po", "family": "dipole layers between amorphous silica and largely crystalline hafnia", "design": {"dopant": "Po", "codopant": null, "share": 50}, "added_cations_1e14_per_cm2": {"Po": 7.26}, "method": "Learned potentials made this structure. NEP89 quenched the two films, and PET-MAD relaxed them, and then, with every mass set to 25 u, melted the middle of the stack at 5000 K, held it at 3200 K for 4.5 ps, cooled it to 1400 K in 9 ps and then to 100 K, and relaxed it. r²SCAN at 500 eV (PAW, Γ point, dipole correction) then relaxed it for up to 12 steps, towards 0.12 eV/Å. Atoms tagged 0 stayed where the potentials put them, and those tagged 2 moved as one body. The undoped stacks' and crystalline oxides' values were calculated beforehand in the DFT code, with the same PAW files. A threshold shift is the vacuum step of a blank, which is the same stack with a layer of HfO₂, less this stack's.", "check_against_measurements": "This method missed its check: for six elements, differences between mean shifts were 0.32 V off, where 0.25 was allowed and predicting no change gives 0.44. That supports a large change's direction, and not its size. The other quantities are unchecked. No measured shift was compared for Po.", "limits": "There is no silicon channel, gate metal or fixed charge, and the layer was put at the interface by hand. The potentials have no explicit long-range electrostatics. PET-MAD's energies favour large dipoles more than r²SCAN's do, so it probably exaggerates differences between layers. The slab's free faces can set its gap. The melt's height is fixed by an assumed volume for each oxide, which the added thickness mostly repeats.", "note": "This is one small glass. Its step scatters from glass to glass by 0.6 to 1.2 V, depending on the layer, so only the mean of many is a prediction. A state's shares are as the DFT code divides it among the atoms, and another division would give other shares.", "zero_of_the_shifts": "The blank only adds HfO₂ to HfO₂, which should shift nothing, yet its vacuum step lies 0.26 ± 0.05 V from that of the stack with no layer, for an unknown cause. So the zero of these shifts is unsure by about that much, and those from the blank were mostly more negative than the measured ones.", "threshold_shift_of_all_cells_V": {"mean": -0.785, "standard_error": 0.059, "cells": 126, "mean_from_the_stack_with_no_layer": -0.517}, "r2SCAN": {"vacuum_step_hafnia_less_silica_eV": -1.063, "slab_gap_eV": 1.262, "highest_filled_state_shares": {"Si": 0.01, "O": 0.35, "Hf": 0.01, "Po": 0.62}, "lowest_empty_state_shares": {"Si": 0.01, "O": 0.49, "Hf": 0.03, "Po": 0.47}, "threshold_shift_V": -0.333, "largest_force_left_eV_per_angstrom": 0.489, "dopants": {"Po": {"effective_coordination_number": 4.1, "oxygen_bond_angstrom": 2.146, "share_of_its_oxygens_on_Si": 0.19, "share_of_its_oxygens_on_Hf": 0.62}}, "Si_O_Si_bridges": 45, "oxygens_on_one_Si": 6, "O_O_bonds": 1}, "structure_from_the_learned_potentials": {"cell_angstrom": [10.5, 10.5, 29.0], "elements": "Si O O Si O O O O O O O O O O Si O O O O Si O Si O Si O O O Si O O Si O Si Si O O O O O Si O O Si Si Si Si Si O O O O O O Si Si O O O Si Si Si Si O O O O O O Si Si O O O O Hf O O Hf Hf O O Hf O O O O O Hf Hf O O Hf Hf O O Hf O O O O O Hf O O O Hf Hf Hf O O Hf O O O Hf O O O O O O O O Hf O Hf Hf Hf Hf O O O O O O O O Hf Hf Hf Hf O O O Po O O O Po Po O Po O O O O O O Po O Po O O Po Po O O O", "tags": "100111110011010010000000101011011001100100010100000110010011110011111001221221222221111112221121211121212221121212221122112211212111221212221111111111111111111111111111", "positions_angstrom": [[5.481, 5.507, 9.72], [6.033, 1.217, 6.07], [3.886, 8.082, 8.386], [3.273, 4.452, 11.683], [4.842, 8.225, 17.48], [0.251, 5.306, 9.287], [10.298, 0.475, 9.479], [6.863, 4.805, 10.24], [4.447, 2.524, 7.797], [1.002, 2.716, 5.033], [3.481, 2.888, 12.168], [7.93, 2.843, 11.707], [8.086, 0.843, 7.756], [1.37, 7.924, 9.417], [3.244, 1.565, 8.326], [6.092, 9.52, 7.602], [1.661, 4.523, 11.389], [9.304, 9.105, 7.805], [6.905, 5.936, 5.799], [1.547, 9.244, 5.637], [5.449, 5.414, 8.049], [9.769, 4.477, 8.266], [0.288, 3.91, 7.166], [2.596, 6.413, 5.76], [6.877, 0.36, 12.365], [10.462, 9.365, 5.358], [7.992, 9.993, 10.043], [6.982, 0.121, 6.772], [3.752, 5.294, 12.979], [4.164, 4.736, 10.348], [2.14, 1.703, 5.648], [5.62, 3.138, 15.086], [4.719, 8.23, 11.218], [4.805, 9.402, 8.573], [7.857, 9.764, 5.704], [8.913, 3.484, 9.241], [3.128, 7.855, 11.334], [8.753, 5.523, 7.576], [1.642, 5.239, 5.162], [2.842, 1.544, 11.528], [5.622, 3.816, 5.898], [9.032, 7.354, 5.741], [8.516, 5.862, 6.012], [8.06, 10.01, 11.677], [4.952, 2.414, 6.246], [0.249, 0.355, 11.029], [9.152, 8.893, 6.17], [4.192, 6.049, 5.741], [2.104, 0.169, 5.096], [2.278, 7.878, 5.055], [9.487, 4.816, 5.151], [3.017, 1.7, 9.922], [1.048, 9.493, 11.413], [5.515, 5.344, 6.413], [2.284, 7.912, 8.137], [5.077, 9.444, 10.177], [2.138, 6.531, 7.315], [2.01, 1.713, 7.284], [8.93, 10.364, 8.773], [1.571, 8.027, 10.996], [0.371, 5.392, 10.883], [8.212, 3.998, 10.637], [3.814, 0.082, 8.164], [1.738, 9.137, 7.241], [1.203, 1.517, 11.647], [9.465, 0.355, 12.026], [5.47, 6.946, 10.524], [3.47, 0.339, 12.415], [4.297, 9.99, 13.606], [0.465, 4.179, 5.576], [3.65, 2.209, 5.299], [5.172, 0.605, 14.49], [7.2, 10.074, 23.9], [1.952, 3.063, 23.918], [1.542, 8.355, 19.55], [1.952, 10.068, 23.906], [4.395, 6.56, 23.966], [5.254, 8.342, 19.396], [5.824, 3.063, 22.426], [9.639, 3.067, 23.964], [7.199, 3.07, 23.894], [0.579, 10.068, 22.434], [9.641, 6.57, 23.958], [1.707, 1.314, 18.608], [0.561, 9.829, 16.27], [1.067, 4.09, 17.866], [8.554, 2.715, 19.762], [8.552, 8.325, 20.091], [7.911, 4.6, 20.005], [1.951, 6.57, 23.916], [4.395, 3.058, 23.961], [0.581, 3.069, 22.443], [4.826, 4.648, 19.153], [0.062, 1.683, 14.951], [9.964, 4.818, 22.148], [4.846, 1.791, 16.483], [1.988, 8.316, 21.954], [0.645, 10.077, 20.353], [0.961, 6.542, 20.275], [6.052, 3.185, 20.276], [7.236, 8.317, 21.949], [1.762, 4.686, 19.737], [9.962, 8.319, 22.142], [5.608, 6.491, 20.257], [1.991, 4.82, 21.961], [8.494, 8.318, 23.531], [3.244, 1.31, 23.539], [7.024, 3.984, 16.573], [0.091, 7.972, 13.936], [7.238, 4.826, 21.945], [6.9, 1.368, 19.487], [4.394, 10.06, 23.964], [3.265, 5.817, 19.006], [9.641, 10.068, 23.957], [8.491, 1.318, 23.528], [7.234, 1.319, 21.942], [8.997, 7.549, 16.27], [8.745, 6.368, 20.151], [9.963, 1.321, 22.144], [4.708, 1.311, 22.142], [8.509, 0.09, 19.713], [5.049, 6.109, 15.505], [4.713, 4.814, 22.151], [3.243, 8.31, 23.54], [9.406, 4.874, 11.426], [3.352, 7.936, 16.295], [8.491, 4.818, 23.531], [1.041, 2.265, 16.812], [5.825, 10.064, 22.431], [0.588, 3.083, 20.38], [6.441, 5.728, 15.613], [2.537, 6.217, 15.611], [1.988, 1.323, 21.954], [4.711, 8.312, 22.149], [3.37, 3.344, 19.815], [7.201, 6.569, 23.91], [4.82, 1.114, 18.403], [0.582, 6.569, 22.439], [5.83, 6.564, 22.436], [3.246, 4.811, 23.544], [10.194, 1.352, 19.643], [8.974, 4.376, 16.906], [8.006, 2.918, 14.527], [10.04, 8.461, 18.677], [6.456, 2.207, 13.202], [0.622, 6.846, 11.538], [7.19, 8.4, 18.776], [8.181, 8.511, 12.193], [0.372, 10.051, 14.249], [8.61, 7.574, 14.112], [8.841, 9.744, 14.707], [3.658, 4.618, 15.024], [2.919, 1.895, 16.183], [1.992, 8.066, 17.641], [9.554, 5.448, 14.488], [0.896, 3.932, 15.354], [4.759, 3.81, 17.248], [6.801, 4.89, 18.404], [3.307, 1.083, 19.846], [9.942, 1.364, 17.684], [0.036, 5.587, 16.44], [3.362, 9.238, 19.679], [5.058, 8.801, 12.722], [9.943, 3.392, 13.852], [9.147, 9.486, 17.052], [5.858, 10.167, 20.312], [3.335, 9.265, 14.711], [6.857, 2.06, 17.437]]}, "structure_after_r2SCAN": {"cell_angstrom": [10.5, 10.5, 29.0], "elements": "Si O O Si O O O O O O O O O O Si O O O O Si O Si O Si O O O Si O O Si O Si Si O O O O O Si O O Si Si Si Si Si O O O O O O Si Si O O O Si Si Si Si O O O O O O Si Si O O O O Hf O O Hf Hf O O Hf O O O O O Hf Hf O O Hf Hf O O Hf O O O O O Hf O O O Hf Hf Hf O O Hf O O O Hf O O O O O O O O Hf O Hf Hf Hf Hf O O O O O O O O Hf Hf Hf Hf O O O Po O O O Po Po O Po O O O O O O Po O Po O O Po Po O O O", "tags": "100111110011010010000000101011011001100100010100000110010011110011111001221221222221111112221121211121212221121212221122112211212111221212221111111111111111111111111111", "positions_angstrom": [[5.429, 5.454, 9.721], [6.033, 1.217, 6.07], [3.886, 8.082, 8.386], [3.18, 4.476, 11.609], [4.549, 8.302, 17.21], [0.223, 5.363, 9.245], [10.255, 0.534, 9.433], [6.793, 4.718, 10.229], [4.447, 2.524, 7.797], [1.002, 2.716, 5.033], [3.269, 2.936, 12.162], [8.045, 2.862, 11.745], [8.086, 0.843, 7.756], [1.318, 7.921, 9.374], [3.244, 1.565, 8.326], [6.092, 9.52, 7.602], [1.569, 4.599, 11.324], [9.304, 9.105, 7.805], [6.905, 5.936, 5.799], [1.547, 9.244, 5.637], [5.449, 5.414, 8.049], [9.769, 4.477, 8.266], [0.288, 3.91, 7.166], [2.596, 6.413, 5.76], [6.669, 0.128, 11.988], [10.462, 9.365, 5.358], [8.011, 9.807, 9.917], [6.982, 0.121, 6.772], [3.682, 5.367, 12.846], [4.074, 4.694, 10.257], [2.14, 1.703, 5.648], [5.489, 3.192, 14.905], [4.651, 8.181, 11.203], [4.805, 9.402, 8.573], [7.857, 9.764, 5.704], [8.916, 3.482, 9.232], [3.055, 7.831, 11.262], [8.753, 5.523, 7.576], [1.642, 5.239, 5.162], [2.719, 1.584, 11.503], [5.622, 3.816, 5.898], [9.032, 7.354, 5.741], [8.516, 5.862, 6.012], [7.969, 9.84, 11.538], [4.952, 2.414, 6.246], [0.153, 0.366, 10.988], [9.152, 8.893, 6.17], [4.192, 6.049, 5.741], [2.104, 0.169, 5.096], [2.278, 7.878, 5.055], [9.487, 4.816, 5.151], [2.937, 1.712, 9.899], [1.018, 9.534, 11.327], [5.515, 5.344, 6.413], [2.284, 7.912, 8.137], [5.059, 9.386, 10.172], [2.138, 6.531, 7.315], [2.01, 1.713, 7.284], [8.932, 10.358, 8.739], [1.505, 8.052, 10.95], [0.29, 5.473, 10.839], [8.184, 3.988, 10.622], [3.814, 0.082, 8.164], [1.738, 9.137, 7.241], [1.072, 1.545, 11.612], [9.35, 0.238, 11.943], [5.411, 6.88, 10.551], [3.326, 0.339, 12.337], [4.061, 9.939, 13.526], [0.465, 4.179, 5.576], [3.65, 2.209, 5.299], [4.929, 0.433, 14.502], [6.96, 10.19, 23.605], [1.712, 3.179, 23.622], [1.268, 8.458, 19.28], [1.712, 10.184, 23.61], [4.155, 6.676, 23.671], [4.989, 8.45, 19.107], [5.584, 3.18, 22.131], [9.399, 3.183, 23.668], [6.959, 3.187, 23.598], [0.339, 10.185, 22.138], [9.401, 6.686, 23.662], [1.5, 1.415, 18.356], [0.414, 9.99, 16.114], [0.951, 4.148, 17.642], [8.331, 2.81, 19.513], [8.251, 8.463, 19.809], [7.763, 4.737, 19.684], [1.712, 6.686, 23.621], [4.156, 3.174, 23.666], [0.341, 3.186, 22.147], [4.61, 4.727, 18.883], [-0.017, 1.73, 14.677], [9.725, 4.934, 21.853], [4.73, 1.802, 16.2], [1.748, 8.432, 21.658], [0.441, 10.226, 20.079], [0.721, 6.635, 19.987], [5.814, 3.269, 20.002], [6.996, 8.434, 21.653], [1.584, 4.784, 19.479], [9.723, 8.436, 21.847], [5.353, 6.647, 19.997], [1.751, 4.937, 21.665], [8.254, 8.435, 23.235], [3.004, 1.427, 23.244], [6.914, 4.105, 16.36], [-0.006, 8.066, 13.858], [6.998, 4.942, 21.649], [6.659, 1.486, 19.23], [4.155, 10.177, 23.669], [3.065, 5.929, 18.755], [9.401, 10.185, 23.661], [8.251, 1.434, 23.232], [6.995, 1.435, 21.647], [8.898, 7.709, 16.153], [8.516, 6.529, 19.916], [9.724, 1.438, 21.848], [4.468, 1.428, 21.847], [8.286, 0.208, 19.414], [4.918, 6.184, 15.244], [4.473, 4.931, 21.856], [3.004, 8.426, 23.244], [9.314, 4.982, 11.35], [3.06, 7.904, 16.07], [8.251, 4.934, 23.236], [0.896, 2.332, 16.544], [5.586, 10.18, 22.136], [0.354, 3.208, 20.102], [6.309, 5.836, 15.4], [2.388, 6.122, 15.499], [1.748, 1.439, 21.659], [4.472, 8.428, 21.853], [3.154, 3.426, 19.584], [6.961, 6.686, 23.614], [4.59, 1.2, 18.158], [0.342, 6.685, 22.144], [5.59, 6.681, 22.141], [3.007, 4.928, 23.249], [9.971, 1.486, 19.368], [8.782, 4.78, 17.13], [8.102, 3.455, 14.811], [9.803, 8.633, 18.474], [6.518, 1.893, 13.08], [0.523, 6.918, 11.51], [6.909, 8.541, 18.475], [8.152, 8.352, 12.066], [0.255, 10.113, 14.114], [8.504, 7.595, 14.04], [8.72, 9.853, 14.554], [3.622, 4.604, 14.843], [2.786, 2.006, 15.931], [1.67, 8.037, 17.383], [9.471, 5.707, 14.386], [0.581, 4.02, 15.239], [4.547, 3.942, 17.0], [6.546, 5.033, 18.208], [3.081, 1.168, 19.583], [9.72, 1.501, 17.405], [-0.132, 5.732, 16.363], [3.09, 9.383, 19.349], [4.891, 8.74, 12.73], [9.717, 3.53, 13.752], [8.958, 9.682, 16.827], [5.607, 10.273, 20.038], [2.936, 9.226, 14.488], [6.662, 2.168, 17.226]]}, "run_times": ["melt and quench of 2 cells with the learned potential PET-MAD, 64 runs (168 atoms): 2,073 to 5,626 s each on 4 vCPUs (AMD EPYC, Intel Xeon).", "r²SCAN relaxation, 128 runs (168 atoms): 518 to 2,267 s each on 16 vCPUs (AMD EPYC, Intel Xeon).", "HSE06 single point, 4 runs (168 atoms): 678 to 897 s each on 16 vCPUs (AMD EPYC)."]}